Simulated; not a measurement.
{"formula": "CdZnTe2", "space_group": "P-4m2", "property": "infrared spectrum", "method": {"name": "r²SCAN+rVV10, from the harmonic vibrations at Γ and the Born charges, with the response to a field in r²SCAN", "program": "dft", "known_error": "In our tests of r²SCAN on 200 measured infrared and Raman lines of 41 crystals, half of the frequencies were within 1.6% and nine in ten within 7%, soft ones worst, but no intensity was compared with a measurement."}, "notes": ["By symmetry, the optical modes are A1, seen in Raman spectra alone; and 2B2 + 3E, seen in both Raman and infrared spectra.", "The lines are at their harmonic, transverse frequencies. Stability away from Γ wasn't calculated. Intensities are areas, averaged over directions and for a mole of the formula as it's written. A relative one has the largest as 100, and is null where symmetry forbids the line. Brackets give the direction of the field that is absorbed. Only the main shares of the kinetic energy are given. A line with no motion named may still stretch bonds.", "The values leave out spin–orbit coupling.", "The remaining notes are on the crystal's structure and ground state.", "The gap in r²SCAN+rVV10 is typically 20 to 30% too narrow, by our tests.", "With spin–orbit coupling a gap in r²SCAN+rVV10 is usually too narrow, so it needn't be nearer the real one than the gap without."], "structure": {"cell": {"a": 4.436, "c": 6.346}, "sites": [["Cd", "1a", 0, 0, 0], ["Zn", "1c", 0.5, 0.5, 0.5], ["Te", "2g", 0, 0.5, 0.2705]], "relaxed_in": "r²SCAN+rVV10", "starting_structure": "an ordered model of a disordered alloy, made by putting other elements into a structure from the Materials Project or the Crystallography Open Database and relaxing it with the learned potential PET-OMat"}, "values": {"infrared_active_lines": 5, "strongest_line_cm-1": 170, "its_intensity_km_per_mol": 198, "total_intensity_km_per_mol": 524, "highest_polar_longitudinal_frequency_cm-1": 191, "lines": [{"frequency_cm-1": 42, "symmetry": "E (⊥ c)", "relative_intensity": 0, "raman_active": true, "kinetic_energy": "Te 46%, Cd 30%, Zn 24%"}, {"frequency_cm-1": 138, "symmetry": "A1", "relative_intensity": null, "raman_active": true, "kinetic_energy": "Te 100%"}, {"frequency_cm-1": 145, "symmetry": "B2 (∥ c)", "relative_intensity": 34, "raman_active": true, "kinetic_energy": "Cd 74%, Te 21%", "motion": "stretches Cd–Te"}, {"frequency_cm-1": 149, "symmetry": "E (⊥ c)", "relative_intensity": 80, "raman_active": true, "kinetic_energy": "Te 55%, Cd 44%", "motion": "stretches Cd–Te"}, {"frequency_cm-1": 170, "symmetry": "E (⊥ c)", "relative_intensity": 100, "raman_active": true, "kinetic_energy": "Zn 60%, Te 40%", "motion": "stretches Zn–Te"}, {"frequency_cm-1": 172, "symmetry": "B2 (∥ c)", "relative_intensity": 51, "raman_active": true, "kinetic_energy": "Zn 80%, Te 20%", "motion": "stretches Zn–Te"}]}, "ground_state": {"method": "r²SCAN+rVV10", "program": "dft", "energy_above_hull_meV_per_atom": 12, "magnetic_order": "none"}, "notes_on_the_results": {"notes": ["The Born charges, as means over directions and each element's atoms, are 2.17 for Cd, 2.07 for Zn and −2.12 for Te.", "The remaining notes are on the crystal's structure and ground state.", "Another structure of this formula, one from the Materials Project in space group I-42d, lies 8 meV per atom below the crystal."]}, "run_times": {"this_property": ["r²SCAN+rVV10 finite-difference Γ-point phonons with their ground state (4 atoms, 245 k-points): 26 s on 16 vCPUs (AMD EPYC).", "r²SCAN DFPT permittivity and Born charges with their ground state (4 atoms, 245 k-points, 700-point k-mesh for the density and further k-points of its own for the field's response): 1.7 min on 4 vCPUs (Intel Xeon Platinum 8375C).", "Together these used 14 vCPU-minutes."]}}